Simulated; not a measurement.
{"formula": "Y2Te3", "space_group": "P-1", "property": "relaxed structure and formation energy", "method": {"name": "r²SCAN+rVV10", "program": "dft"}, "notes": ["A learned potential took the relaxation's first steps, and DFT finished it. No distortion of lower symmetry was looked for, except any that an order of spins or orbitals brings, so the crystal may be unstable against one.", "The values with spin–orbit coupling rest on a further run, with no atom moved. All the others leave it out.", "The hull is built from a list of measured and predicted phases of these elements, in the same method. Most of those were relaxed by a learned potential and then loosely by DFT, which in a few left the potential's cell as it was.", "In our tests the cohesive energies of 22 transition metals missed by 0.4 eV per atom on average, and a compound carries its elements' errors in proportion.", "A label such as Y1 counts that element's sites, in the structure's order.", "The formation energy is relative to hcp Y (ferromagnetic in r²SCAN+rVV10, unlike the real metal; the moments lower that metal by about 40 meV per Y atom) and trigonal Te.", "Without spin–orbit coupling, a narrow gap in r²SCAN+rVV10 of a compound of Sb, Te, Hg or Tl can be too wide as well as too narrow.", "With spin–orbit coupling a gap in r²SCAN+rVV10 is usually too narrow, so it needn't be nearer the real one than the gap without."], "caution": "Some of these results are doubtful; see the notes after them.", "values": {"formation_energy_eV_per_atom": -1.674, "energy_above_hull_meV_per_atom": 11, "cohesive_energy_eV_per_atom": 4.91, "band_gap_eV": 1.06, "gap_is_direct": false, "least_direct_gap_eV": 1.71, "density_g_per_cm3": 5.32, "volume_Å3_per_atom": 34.97, "magnetic_order": "none", "formation_energy_with_spin_orbit_eV_per_atom": -1.665, "band_gap_with_spin_orbit_eV": 0.77, "least_direct_gap_with_spin_orbit_eV": 1.42, "dimensions_of_bonding": 3, "is_polar": false, "nearest_neighbours_Å": {"Y–Te": 3.03}, "neighbours": {"Y1, Y2 and Y3": "6 Te at 3.03 to 3.08 Å [YTe₆ octahedron]", "Y4 and Y5": "6 Te at 3.04 to 3.13 Å [YTe₆ octahedron, angles 85 to 95°]", "Te1, Te2, Te3, Te4, Te5 and Te6": "4 Y at 3.03 to 3.13 Å"}, "shortest_distances_of_other_pairs_Å": {"Y–Y": 3.83}, "lowest_mixture_of_other_formulas": [{"formula": "Y5Te7", "space_group": "C2/m", "share_of_atoms": 0.8, "formation_energy_eV_per_atom": -1.649, "structure_is_by_analogy": true}, {"formula": "YTe2", "space_group": "Immm", "share_of_atoms": 0.2, "formation_energy_eV_per_atom": -1.395, "structure_is_from": "Alexandria"}], "energy_above_that_mixture_meV_per_atom": -75}, "structure": {"cell": {"a": 7.527, "b": 7.528, "c": 14.47, "alpha": 94.94, "beta": 94.99, "gamma": 120.01}, "sites": [["Y", "1a", 0, 0, 0], ["Y", "1h", 0.5, 0.5, 0.5], ["Y", "2i", 0.0817, 0.7481, 0.2449], ["Y", "2i", 0.1711, 0.8378, 0.5135], ["Y", "2i", 0.332, 0.6659, 0], ["Te", "2i", 0.0416, 0.3741, 0.126], ["Te", "2i", 0.1341, 0.1195, 0.3754], ["Te", "2i", 0.2027, 0.5269, 0.6246], ["Te", "2i", 0.2924, 0.2916, 0.8754], ["Te", "2i", 0.3757, 0.0421, 0.1245], ["Te", "2i", 0.4441, 0.7832, 0.3754]], "relaxed_in": "r²SCAN+rVV10", "before_relaxation": {"source": "a guess, made by putting other elements into another crystal's structure, and relaxing or resizing it with learned potentials", "space_group": "P-1", "cell": {"a": 7.571, "b": 7.572, "c": 14.583, "alpha": 94.92, "beta": 94.99, "gamma": 119.99}, "sites": [["Y", "1a", 0, 0, 0], ["Y", "1h", 0.5, 0.5, 0.5], ["Y", "2i", 0.082, 0.7486, 0.2456], ["Y", "2i", 0.172, 0.8387, 0.516], ["Y", "2i", 0.3335, 0.6669, 0.0001], ["Te", "2i", 0.0413, 0.3762, 0.1248], ["Te", "2i", 0.1358, 0.1183, 0.3772], ["Te", "2i", 0.1998, 0.5229, 0.6227], ["Te", "2i", 0.2909, 0.292, 0.8763], ["Te", "2i", 0.3737, 0.0403, 0.1238], ["Te", "2i", 0.4412, 0.7826, 0.3773]]}}, "notes_on_the_results": {"notes": ["Through its 6 Te, each Y shares a face with 0 to 1 Y, edges with 3 to 8 Y, and corners with 2 to 9 Y (Y–Te–Y 130 to 179°).", "The crystal lies 11 meV per atom above another structure of this formula, one from the Materials Project in space group Fddd. That structure has a formation energy of −1.685 eV per atom and 34.6 Å³ per atom, and is listed with 20 atoms in its primitive cell. On its own mesh of k-points, that structure's gap is 0.9 eV in r²SCAN+rVV10 (a full calculation, which looks between those k-points, may find it up to 1 eV narrower, or closed). The Materials Project or the COD lists a sample in that space group.", "The relaxed crystal is itself among the listed phases, one built by analogy with a form of Sc₂Te₃.", "No moments survive from a start with parallel spins.", "The band gap is indirect, from Γ to the zone-boundary point k = (0.5, 0, −0.5). The least direct gap lies at Γ. Here k is in the reciprocal axes of the conventional cell.", "Its band edges weren't searched for again with spin–orbit coupling, so its gap with that may be too wide."], "on_the_method": {"known_error": "On compounds with a large volume per atom in our tests, it missed measured formation enthalpies by 0.06 eV per atom and volumes by 1.7% on average. Its competing phases and elements may have used any of our builds. Put on one zero, their energies agreed within 0.13 meV per atom in nine of ten, but about one magnetic run in fifty ended in another state."}}, "run_times": {"relaxation_and_ground_state": ["The learned potential PET-MAD, first guess at the structure, which DFT may not use (20 atoms): 11 s on 4 vCPUs (AMD EPYC).", "r²SCAN+rVV10 single point, 2 runs (20 atoms): 13 s (18 k-points, spin-polarised) and 15 s (75 k-points) on 16 vCPUs (AMD EPYC).", "r²SCAN+rVV10 single point (20 atoms, 12 k-points): 17 s on 4 vCPUs (AMD EPYC).", "r²SCAN+rVV10 relaxation (20 atoms, 18 k-points, 5 steps): 27 s on 16 vCPUs (Intel Xeon).", "r²SCAN+rVV10 single point with band energies, 3 runs (20 atoms, 18 k-points): from 17 s (bands at 58 k-points) to 42 s (bands at 93 k-points) on 16 vCPUs, summing to 84 s.", "r²SCAN+rVV10+SOC single point with band energies (20 atoms, 12 k-points, bands at 10 k-points): 23 s on 16 vCPUs (AMD EPYC).", "Together these used 45 vCPU-minutes."]}}